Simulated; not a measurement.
{"film": "amorphous SiO₂ of ordinary density, built by bond switching", "guest": "Rh", "charge": "+1", "method": "Plane-wave PAW DFT in our DFT code, at Γ, in fixed periodic cells with one added atom of the guest. Many starts were proposed by a learned potential, and r²SCAN found every structure here, with a cutoff of 330 eV, coarse grids and a held total spin. Energies are single points at those structures, with a free spin and the program's search for lower electronic states, in r²SCAN, r²SCAN+rVV10 and PBEsol at 570 eV, and in HSE06 and DD-PBE0 at 510 eV. (The cutoffs are smooth, and the program's warnings quote their upper ends, 10% higher.) Another method may prefer another site, spin or path than r²SCAN's. DD-PBE0 is PBE0 with 1/ε∞ of exact exchange, here 0.47. A full shell with a wide gap was tested for a magnetic state only in r²SCAN. There is no spin–orbit coupling, and no thermal or zero-point term. A cell's highest filled and lowest empty Kohn–Sham levels are given where they lie at the guest, shifted for its images, which can put them outside the gap.", "cells": "The film is modelled by 5 periodic cells, with no surface, which were chosen from 12 for a low energy and a wide gap. Each was built from chosen groups, with no dangling bond, by Wooten, Winer and Weaire's bond switching on our own rough springs, at a chosen 2.2 g/cm³, so its chemistry is assumed, and a deposited film has more defects. The learned potential PET-MAD-S 1.6 then relaxed each, with or without a brief anneal, and kept whichever of 50 or more local disturbances lowered it, and r²SCAN+rVV10 relaxed it to zero stress. This record uses 2 of them.", "check_against_measurements": "This film and charge haven't been checked. In the method's main check, which it missed, singly charged ions' barriers in SiO₂ and As₂Se₃ were about a quarter too low. Six looser comparisons were from 56% too low to 31% too high, and four disputed or doubtful measurements were missed by factors of 2 to 9.", "known_errors": "Cells' barriers scatter by a median 21% of their mean. A missed chain leaves a barrier too high, and a missed site too low. Searched twice as hard from another seed, 11 barriers under 2.8 eV moved by a mean of 7% (37% at worst). Higher ones are usually too high: 11 moved by a mean of 12% (39% at worst), mostly downwards. The RPA, at r²SCAN's structures, differed from 113 full shells' barriers by a mean of 4%, and VASP's r²SCAN from 14 barriers by 1%. In cells four times as large, 9 barriers at charge +1 moved by a mean of 1.4%, and 3 other saddles weren't found again. Real films have rarer and deeper traps, and other defects, than a few small cells do.", "film_alone": {"atoms_in_a_cell": {"Si": 36, "O": 72}, "density_g_per_cm3": 2.27, "r²SCAN_permittivity_at_Γ_as_a_median_of_three_cells": {"static": 3.81, "optical": 2.13}, "gap_at_Γ_eV": {"r²SCAN": 6.45, "r²SCAN+rVV10": 6.32, "PBEsol": 5.72, "HSE06": 7.55, "DD-PBE0": 10.63}}, "definitions": "A cell's barrier is the highest top on the lowest chain of hops found that takes the guest from its lowest site to a site at least 10 Å away, and counts from the lowest site. The search, in r²SCAN, pulled the guest from the low sites in many directions, ran elastic bands between some of them, converged the saddles that mattered, and relaxed to both sides of each. The other methods were run only at the first site and r²SCAN's one or two highest tops, so they can miss their own highest. It's that atom's own barrier, with no field and no other defect. The charge is the whole cell's, and the barrier has no correction for its images. The film's strain energy is that of its atoms as they stand, with the guest taken away, over the untouched film. Its lasting change compares the last site with the first, each emptied and relaxed. Two of the film's atoms count as bonded up to 0.33 Å over their covalent radii's sum, unless both are Si, Ge, B or P and they share two or more N, O or C neighbours. A bond is listed as broken or made only if their distance also changes by over 0.5 Å, and a metal's contacts with metals, Si or Ge aren't listed.", "this_charge's_mean_energy_over_the_stablest_at_mid-gap_eV": {"r²SCAN": 0.0, "HSE06": 0.0}, "mean_barrier_eV": {"r²SCAN": 0.7, "r²SCAN+rVV10": 0.74, "PBEsol": 0.73, "HSE06": 0.59, "DD-PBE0": 0.63}, "methods_spread_percent_of_r²SCAN's": 21, "methods_agree_on_the_cells'_order": true, "rates": {"about": "log₁₀ of the rate a second of such a move, from each method's mean barrier, with an assumed prefactor of 10¹³ a second, no field, and the film and the charge unchanged. An error of 0.2 eV is 1.5 powers of ten at 400 °C.", "100 °C": {"r²SCAN": 3.5, "r²SCAN+rVV10": 3.0, "PBEsol": 3.1, "HSE06": 5.0, "DD-PBE0": 4.5, "r²SCAN's_slowest_and_fastest_cells": [3.5, 3.6]}, "400 °C": {"r²SCAN": 7.8, "r²SCAN+rVV10": 7.5, "PBEsol": 7.5, "HSE06": 8.6, "DD-PBE0": 8.3, "r²SCAN's_slowest_and_fastest_cells": [7.7, 7.8]}}, "by_cell": {"cell 1": {"search": "399 pulls and 24 bands met 75 sites and 35 converged saddles, in 8,713 force calls, of which the last 3,758 gained little or nothing.", "barrier_eV": {"r²SCAN": 0.69, "r²SCAN+rVV10": 0.75, "PBEsol": 0.72, "HSE06": 0.58, "DD-PBE0": 0.64}, "r²SCAN": {"lowest_site": {"film's_bonds_changed": "none", "neighbours_Å": "O 2.42, O 2.42, O 2.43, O 2.47", "guest's_Bader_charge_e": 0.77, "cell's_moment_μB": 2.0, "guest's_Hirshfeld_moment_μB": 1.84, "highest_filled_level": {"over_the_film's_valence_edge_eV": 1.41, "share_on_the_guest": 0.91}, "lowest_empty_level": {"over_the_film's_valence_edge_eV": 3.5, "share_on_the_guest": 0.88}, "film's_strain_energy_eV": 0.37, "atoms_within_3.6_Å_of_the_guest_xyz": "O -1.52 0.44 -1.82; O -0.62 -2.29 0.45; O 1.56 -0.97 -1.59; O 0.67 2.27 0.72; O 2.98 -0.05 0.40; O -1.99 2.35 0.86; Si -2.00 -1.06 -2.29; Si -0.62 2.73 1.62; Si 3.11 -0.66 -1.10; O -2.67 -1.76 -1.03; O -0.66 -1.84 -2.77; Si 0.88 -2.22 -2.45; Si 0.61 -3.38 0.23; Si -2.21 -2.67 0.20; O -0.18 2.67 -2.30"}, "highest_top": {"distance_from_the_lowest_site_Å": 10.3, "film's_bonds_changed_since_then": "none", "neighbours_Å": "O 2.35, O 2.37", "guest's_Bader_charge_e": 0.79, "cell's_moment_μB": 2.0, "guest's_Hirshfeld_moment_μB": 1.87, "highest_filled_level": {"over_the_film's_valence_edge_eV": 0.91, "share_on_the_guest": 0.93}, "lowest_empty_level": {"over_the_film's_valence_edge_eV": 2.78, "share_on_the_guest": 0.92}, "film's_strain_energy_eV": 0.39, "atoms_within_3.6_Å_of_the_guest_xyz": "O 1.73 -0.67 1.45; O -0.45 -1.94 1.29; O -1.87 2.00 -0.65; O -2.64 0.15 1.02; Si 0.77 -1.64 2.37; O 3.07 -0.07 -0.65; Si -3.05 0.93 -0.33; O 1.81 -1.45 -2.36; Si 3.20 -0.15 0.96; O -3.10 -0.11 -1.56; O -1.71 -2.99 -0.74; Si -1.61 -3.03 0.86"}, "hops": [{"top_eV": 0.67, "neighbours_at_the_top_Å": "O 2.29, O 2.39, O 2.52", "next_site_eV": 0.47, "neighbours_there_Å": "O 2.29, O 2.33, O 2.37, O 2.41", "guest_moves_Å": 3.9, "film's_largest_move_Å": 0.2, "lesser_sites_passed": 3}, {"top_eV": 0.69, "neighbours_at_the_top_Å": "O 2.36, O 2.48, O 2.51, O 2.57", "next_site_eV": 0.3, "neighbours_there_Å": "O 2.36, O 2.42, O 2.55", "guest_moves_Å": 2.6, "film's_largest_move_Å": 0.4}, {"top_eV": 0.53, "neighbours_at_the_top_Å": "O 2.24, O 2.27", "next_site_eV": 0.17, "neighbours_there_Å": "O 2.31, O 2.35, O 2.42, O 2.48", "guest_moves_Å": 2.6, "film's_largest_move_Å": 0.4}, {"top_eV": 0.69, "neighbours_at_the_top_Å": "O 2.29, O 2.39", "next_site_eV": 0.15, "neighbours_there_Å": "O 2.27, O 2.31, O 2.50", "guest_moves_Å": 3.9, "film's_largest_move_Å": 0.2, "lesser_sites_passed": 1}, {"top_eV": 0.69, "neighbours_at_the_top_Å": "O 2.41, O 2.52, O 2.54", "next_site_eV": 0.5, "neighbours_there_Å": "O 2.35, O 2.40, O 2.49", "guest_moves_Å": 3.3, "film's_largest_move_Å": 0.2}, {"top_eV": 0.69, "neighbours_at_the_top_Å": "O 2.35, O 2.37", "next_site_eV": 0.55, "neighbours_there_Å": "O 2.30, O 2.32, O 2.49", "guest_moves_Å": 3.1, "film's_largest_move_Å": 0.3, "lesser_sites_passed": 1}], "film's_bonds_changed_at_the_end": "none", "lasting_change_in_the_film_eV": 0.0}}, "cell 2": {"search": "279 pulls and 19 bands met 63 sites and 32 converged saddles, in 6,071 force calls, of which the last 3,721 gained little or nothing.", "barrier_eV": {"r²SCAN": 0.71, "r²SCAN+rVV10": 0.74, "PBEsol": 0.73, "HSE06": 0.61, "DD-PBE0": 0.62}, "r²SCAN": {"lowest_site": {"film's_bonds_changed": "none", "neighbours_Å": "O 2.34, O 2.40, O 2.40, O 2.42, O 2.65", "guest's_Bader_charge_e": 0.74, "cell's_moment_μB": 2.0, "guest's_Hirshfeld_moment_μB": 1.81, "highest_filled_level": {"over_the_film's_valence_edge_eV": 1.49, "share_on_the_guest": 0.91}, "lowest_empty_level": {"over_the_film's_valence_edge_eV": 3.55, "share_on_the_guest": 0.88}, "film's_strain_energy_eV": 0.39, "atoms_within_3.6_Å_of_the_guest_xyz": "O 2.22 0.63 -0.40; O -0.35 1.27 2.00; O -2.36 -0.43 0.05; O -1.35 1.84 -0.78; O 1.76 -1.79 -0.84; Si -2.77 1.10 -0.41; Si 2.72 -0.58 -1.40; Si 2.77 1.52 0.88; O 1.66 2.63 1.21; Si 0.21 2.82 1.85"}, "highest_top": {"distance_from_the_lowest_site_Å": 6.7, "film's_bonds_changed_since_then": "none", "neighbours_Å": "O 2.19, O 2.36, O 2.65", "guest's_Bader_charge_e": 0.77, "cell's_moment_μB": 2.0, "guest's_Hirshfeld_moment_μB": 1.85, "highest_filled_level": {"over_the_film's_valence_edge_eV": 1.23, "share_on_the_guest": 0.88}, "lowest_empty_level": {"over_the_film's_valence_edge_eV": 2.87, "share_on_the_guest": 0.92}, "film's_strain_energy_eV": 0.38, "atoms_within_3.6_Å_of_the_guest_xyz": "O -0.19 -2.02 -0.82; O 0.54 0.64 -2.20; O 1.70 2.00 -0.41; O 1.78 -2.16 0.78; Si 0.80 2.20 -1.77; Si 0.82 -3.09 -0.11; Si 1.57 2.60 1.12; O -0.60 2.89 -1.33; O -0.02 3.01 1.21; Si -1.01 -2.22 -2.23; O -2.27 -1.23 -2.16; O 1.88 1.60 2.32"}, "hops": [{"top_eV": 0.58, "neighbours_at_the_top_Å": "O 2.29, O 2.35", "next_site_eV": 0.45, "neighbours_there_Å": "O 2.45, O 2.56, O 2.56, O 2.59", "guest_moves_Å": 3.4, "film's_largest_move_Å": 0.3, "lesser_sites_passed": 1}, {"top_eV": 0.66, "neighbours_at_the_top_Å": "O 2.26, O 2.35, O 2.38, O 2.56", "next_site_eV": 0.27, "neighbours_there_Å": "O 2.20, O 2.21, O 2.67", "guest_moves_Å": 2.8, "film's_largest_move_Å": 0.3, "lesser_sites_passed": 1}, {"top_eV": 0.41, "neighbours_at_the_top_Å": "O 2.25, O 2.26, O 2.38", "next_site_eV": 0.29, "neighbours_there_Å": "O 2.19, O 2.22, O 2.67", "guest_moves_Å": 1.2, "film's_largest_move_Å": 0.2}, {"top_eV": 0.71, "neighbours_at_the_top_Å": "O 2.19, O 2.36, O 2.65", "next_site_eV": 0.46, "neighbours_there_Å": "O 2.26, O 2.28, O 2.51, O 2.65", "guest_moves_Å": 5.7, "film's_largest_move_Å": 0.2, "lesser_sites_passed": 3}, {"top_eV": 0.65, "neighbours_at_the_top_Å": "O 2.30, O 2.44, O 2.48", "next_site_eV": 0.21, "neighbours_there_Å": "O 2.28, O 2.29, O 2.65, O 2.67", "guest_moves_Å": 2.9, "film's_largest_move_Å": 0.2, "lesser_sites_passed": 1}, {"top_eV": 0.69, "neighbours_at_the_top_Å": "O 2.38, O 2.49, O 2.52, O 2.62", "next_site_eV": 0.5, "neighbours_there_Å": "O 2.29, O 2.31, O 2.58", "guest_moves_Å": 3.6, "film's_largest_move_Å": 0.2, "lesser_sites_passed": 1}], "film's_bonds_changed_at_the_end": "none", "lasting_change_in_the_film_eV": 0.0}}}, "run_times": ["further relaxations at one charge, in r²SCAN at the searches' cutoff, in our DFT code, 2 runs (109 atoms): 121 to 129 s each on one H100.", "a stretch of the search for hops, in r²SCAN at the searches' cutoff, in our DFT code, 2 runs (109 atoms): 2,354 to 3,357 s each on one H100.", "single points in r²SCAN, with the search for lower states, in our DFT code, 6 runs (108 to 109 atoms): 111 to 808 s each on 8 vCPUs (AMD EPYC 9755).", "single points in r²SCAN, then r²SCAN+rVV10, then PBEsol, with the search for lower states, in our DFT code, 6 runs (109 atoms): 205 to 323 s each on 8 vCPUs (AMD EPYC 9755).", "single points in HSE06, then DD-PBE0, with the search for lower states, in our DFT code, 6 runs (109 atoms): 35 to 49 s each on one H100.", "relaxations of the film with the guest taken out, in r²SCAN at the searches' cutoff, in our DFT code, 2 runs (108 atoms): 85 to 99 s each on 4 vCPUs (AMD EPYC 9755)."]}